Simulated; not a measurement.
{"material": "amorphous Sn₀.₉Ta₀.₁O₂.₀₅ on GaN", "family": "amorphous insulators on GaN and silicon carbide", "design": {"channel": "GaN", "host": "Sn", "guest": "Ta", "share": 0.1, "nitrogen": 0}, "what": "one cell of amorphous Sn₀.₉Ta₀.₁O₂.₀₅", "formula": "Sn32Ta4O74", "method": "Quenched from the melt with the learned potential PET-MAD, which also gave the vibrations, and relaxed with its cell in r²SCAN (our DFT code). The gap with vibrations is from one snapshot, so its difference from the gap at rest is noisy. A gap is at Γ. It passes over one filled level for every 20 anions, and up to as many empty ones that are spread over fewer than ten atoms. The optical permittivity is from r²SCAN in VASP.", "check_against_measurements": {"summary": "Barriers for holes were compared with 18 photoemission values from three groups, mostly of simple oxides on GaN. A change of insulator within one group's values was 0.63 eV off, against 1.03 eV for predicting no change, but among the metal oxides alone it was hardly better than predicting no change. Barriers for electrons failed the same check (1.6 eV off, no better than no change), and oxynitrides, the interface's own dipole and the other properties are unchecked.", "properties": {"barrier for holes": {"bar": "missed, with an error in a change of 0.63 eV, where 0.5 was allowed and predicting no change gives 1.03", "least_change_taken_as_resolved": "0.65 eV"}}, "failed": {"barrier for electrons": "an error in a change of 1.63 eV, against a bar of 0.50 and 1.60 for predicting no change"}}, "known_limit": "Against 12 measured cases on GaN and SiC, ten of this method's conduction edges were within about 0.8 eV, as often high as low. MgO's was about 3 eV too low, and that of an oxide of Al and Ti 1.5 eV too high. So a change in the barrier for electrons between insulators was no better than predicting none.", "caveats": ["By our own rule, a cell is partly crystallised if its cations' strongest Bragg peak is over half a perfect crystal's. Glassy ones have 0.15 to 0.4 of it, and some lie between.", "The hybrid's gaps of these glasses can miss those of real films by about 2 eV either way. Silica's is 9.9 eV against a measured 8.9 (Afanas'ev and Stesmans, 2000), and MgO's barriers on GaN are 2.3 eV for holes and 0.1 for electrons, against a measured 1.2 and 2.8 (Supardan and colleagues, 2019)."], "quench_ps": 14.4, "partly_crystallised": false, "density_g_cm3": 6.08, "optical_permittivity_zz": 3.885, "gap_ev": {"r2scan": 1.858, "hse06": 2.903, "dielectric_dependent_pbe0": 3.708, "dielectric_dependent_pbe0_with_vibrations": 3.349}, "cations": {"Sn": {"anions_around": 5.531, "median_bond_angstrom": 2.054}, "Ta": {"anions_around": 6.0, "median_bond_angstrom": 2.021}}, "largest_force_left_ev_angstrom": 0.045, "structure_from_learned_potential": {"lattice_angstrom": [[11.592, 0.0, 0.0], [0.0, 11.592, 0.0], [0.0, 0.0, 11.592]], "sites_fractional": [["O", 0.9556, 0.2866, 0.1426], ["O", 0.973, 0.5255, 0.4006], ["O", 0.8782, 0.6726, 0.8339], ["O", 0.7186, 0.0665, 0.1443], ["O", 0.2832, 0.5558, 0.8166], ["Sn", 0.9716, 0.8674, 0.3824], ["O", 0.4903, 0.6045, 0.5294], ["O", 0.1974, 0.9039, 0.1287], ["O", 0.9038, 0.9399, 0.9582], ["Ta", 0.9393, 0.5059, 0.802], ["O", 0.6414, 0.534, 0.6939], ["Sn", 0.7901, 0.6301, 0.1551], ["O", 0.224, 0.9618, 0.5404], ["O", 0.5338, 0.1127, 0.7246], ["Sn", 0.6517, 0.5344, 0.8677], ["O", 0.5639, 0.1808, 0.3688], ["Sn", 0.4019, 0.0979, 0.8476], ["Sn", 0.3993, 0.2544, 0.3628], ["Sn", 0.913, 0.064, 0.8381], ["Sn", 0.6705, 0.8902, 0.4907], ["Sn", 0.818, 0.7893, 0.9504], ["O", 0.74, 0.0885, 0.8532], ["O", 0.3863, 0.7901, 0.2252], ["Sn", 0.3673, 0.888, 0.0765], ["O", 0.1169, 0.7987, 0.6731], ["O", 0.0195, 0.3244, 0.4553], ["O", 0.923, 0.91, 0.704], ["O", 0.873, 0.5883, 0.6353], ["O", 0.8088, 0.2768, 0.3378], ["O", 0.1599, 0.1661, 0.5845], ["O", 0.1907, 0.3444, 0.0605], ["Sn", 0.6542, 0.3387, 0.341], ["O", 0.3599, 0.8195, 0.4346], ["O", 0.2664, 0.5364, 0.3401], ["O", 0.4966, 0.3954, 0.3999], ["O", 0.5335, 0.6629, 0.8371], ["Sn", 0.949, 0.7399, 0.6833], ["Sn", 0.2185, 0.6512, 0.6913], ["Sn", 0.8241, 0.612, 0.4702], ["O", 0.1572, 0.3902, 0.6196], ["O", 0.7988, 0.6892, 0.3138], ["O", 0.4894, 0.2107, 0.9882], ["O", 0.6993, 0.7322, 0.5488], ["O", 0.8449, 0.4669, 0.1606], ["O", 0.5479, 0.8615, 0.6561], ["Sn", 0.5697, 0.1467, 0.5545], ["O", 0.3301, 0.0872, 0.3424], ["Sn", 0.5482, 0.6881, 0.663], ["O", 0.0656, 0.0948, 0.0367], ["O", 0.0286, 0.0019, 0.4729], ["O", 0.0983, 0.1484, 0.2909], ["O", 0.9275, 0.6951, 0.0717], ["O", 0.949, 0.1225, 0.6733], ["Sn", 0.3742, 0.8998, 0.6014], ["Sn", 0.1141, 0.2155, 0.1378], ["O", 0.6108, 0.8821, 0.326], ["Ta", 0.8696, 0.338, 0.0049], ["Sn", 0.1773, 0.0894, 0.4262], ["Sn", 0.6429, 0.1206, 0.0039], ["O", 0.3107, 0.2289, 0.7782], ["O", 0.3987, 0.1964, 0.5399], ["O", 0.5136, 0.4569, 0.9329], ["Sn", 0.638, 0.9732, 0.7679], ["Sn", 0.9324, 0.3833, 0.296], ["O", 0.7123, 0.8306, 0.8204], ["Ta", 0.1425, 0.4565, 0.4496], ["O", 0.0919, 0.0329, 0.8131], ["O", 0.1116, 0.7826, 0.3165], ["O", 0.6979, 0.0253, 0.5971], ["Sn", 0.1394, 0.9633, 0.9643], ["Sn", 0.4793, 0.3617, 0.0799], ["O", 0.4666, 0.9952, 0.163], ["O", 0.3747, 0.5116, 0.0825], ["Sn", 0.0808, 0.9777, 0.6478], ["O", 0.6459, 0.2984, 0.5609], ["O", 0.6065, 0.3942, 0.1851], ["O", 0.9918, 0.4505, 0.9421], ["Sn", 0.2692, 0.7093, 0.3251], ["Sn", 0.232, 0.4697, 0.1727], ["O", 0.7912, 0.44, 0.8759], ["Sn", 0.4435, 0.937, 0.3235], ["Sn", 0.5617, 0.4517, 0.5549], ["Sn", 0.0735, 0.7727, 0.1288], ["O", 0.9373, 0.3752, 0.711], ["O", 0.7136, 0.628, 0.9986], ["O", 0.5393, 0.0002, 0.9194], ["O", 0.1817, 0.5953, 0.5296], ["Sn", 0.0159, 0.2661, 0.6137], ["O", 0.4139, 0.4055, 0.6446], ["O", 0.9411, 0.8877, 0.2141], ["Sn", 0.3951, 0.603, 0.931], ["O", 0.8092, 0.9393, 0.3901], ["O", 0.3337, 0.9787, 0.7448], ["O", 0.728, 0.8032, 0.1076], ["O", 0.3048, 0.0223, 0.9724], ["Sn", 0.7579, 0.9237, 0.2223], ["O", 0.1083, 0.4035, 0.2784], ["O", 0.3626, 0.7643, 0.9663], ["O", 0.9346, 0.7543, 0.5035], ["O", 0.3633, 0.7406, 0.6709], ["O", 0.0959, 0.8002, 0.9567], ["O", 0.065, 0.5955, 0.7475], ["O", 0.3596, 0.3176, 0.2065], ["Ta", 0.3009, 0.2972, 0.6331], ["O", 0.7057, 0.4861, 0.4396], ["O", 0.4965, 0.9868, 0.4901], ["O", 0.1866, 0.6413, 0.1614], ["O", 0.2605, 0.3308, 0.4444], ["O", 0.9242, 0.2232, 0.9126], ["O", 0.7223, 0.2741, 0.0215]]}, "structure_after_r2scan": {"lattice_angstrom": [[12.056, -0.26, -0.165], [-0.26, 11.498, -0.028], [-0.165, -0.028, 11.252]], "sites_fractional": [["O", 0.9576, 0.2709, 0.148], ["O", 0.8943, 0.5482, 0.3288], ["O", 0.8702, 0.6677, 0.8271], ["O", 0.7181, 0.0611, 0.1748], ["O", 0.2696, 0.5503, 0.8222], ["Sn", 0.9735, 0.8681, 0.3712], ["O", 0.5072, 0.6292, 0.5614], ["O", 0.2059, 0.8981, 0.1286], ["O", 0.9161, 0.9172, 0.9371], ["Ta", 0.9263, 0.5001, 0.7939], ["O", 0.6571, 0.5343, 0.7095], ["Sn", 0.8133, 0.6019, 0.1682], ["O", 0.2237, 0.9607, 0.5475], ["O", 0.5443, 0.1237, 0.7387], ["Sn", 0.65, 0.5167, 0.8872], ["O", 0.5573, 0.1824, 0.3732], ["Sn", 0.4145, 0.1034, 0.8583], ["Sn", 0.4014, 0.2546, 0.3638], ["Sn", 0.9127, 0.051, 0.8282], ["Sn", 0.6855, 0.9058, 0.4915], ["Sn", 0.8114, 0.7797, 0.9472], ["O", 0.7465, 0.0619, 0.8671], ["O", 0.39, 0.7893, 0.2243], ["Sn", 0.3692, 0.8877, 0.0746], ["O", 0.1033, 0.7986, 0.6707], ["O", 0.0204, 0.3618, 0.4586], ["O", 0.9184, 0.9099, 0.6832], ["O", 0.8686, 0.5848, 0.617], ["O", 0.8041, 0.2915, 0.3572], ["O", 0.163, 0.1725, 0.5803], ["O", 0.1787, 0.3482, 0.0624], ["Sn", 0.6515, 0.3418, 0.3583], ["O", 0.3519, 0.8249, 0.4345], ["O", 0.2811, 0.5428, 0.3363], ["O", 0.4936, 0.4011, 0.402], ["O", 0.5403, 0.6496, 0.8553], ["Sn", 0.943, 0.7371, 0.6753], ["Sn", 0.2024, 0.6539, 0.7], ["Sn", 0.8043, 0.6274, 0.456], ["O", 0.1687, 0.389, 0.6285], ["O", 0.7626, 0.7164, 0.2875], ["O", 0.4986, 0.199, 0.001], ["O", 0.7162, 0.7506, 0.5557], ["O", 0.8474, 0.4395, 0.1358], ["O", 0.5387, 0.8619, 0.6641], ["Sn", 0.5616, 0.1522, 0.5628], ["O", 0.3324, 0.0848, 0.3393], ["Sn", 0.598, 0.7028, 0.6913], ["O", 0.07, 0.0751, 0.0455], ["O", 0.0379, 0.0036, 0.4597], ["O", 0.1231, 0.1832, 0.3054], ["O", 0.9266, 0.6899, 0.0748], ["O", 0.9583, 0.1224, 0.6629], ["Sn", 0.3717, 0.8927, 0.6079], ["Sn", 0.1099, 0.2105, 0.1352], ["O", 0.6085, 0.8856, 0.3348], ["Ta", 0.8691, 0.3228, 0.999], ["Sn", 0.1899, 0.0841, 0.4261], ["Sn", 0.644, 0.0999, 0.0264], ["O", 0.3223, 0.2338, 0.7934], ["O", 0.3965, 0.2002, 0.5482], ["O", 0.511, 0.4372, 0.9333], ["Sn", 0.6308, 0.9721, 0.774], ["Sn", 0.9304, 0.3792, 0.2918], ["O", 0.704, 0.8147, 0.8012], ["Ta", 0.1675, 0.4535, 0.4471], ["O", 0.0922, 0.0326, 0.8095], ["O", 0.1096, 0.7809, 0.3113], ["O", 0.6932, 0.0382, 0.6032], ["Sn", 0.1502, 0.9605, 0.9576], ["Sn", 0.4779, 0.3557, 0.0863], ["O", 0.4716, 0.9972, 0.1647], ["O", 0.376, 0.5094, 0.0783], ["Sn", 0.0792, 0.977, 0.6413], ["O", 0.6351, 0.3111, 0.5608], ["O", 0.6099, 0.382, 0.1889], ["O", 0.9857, 0.4407, 0.9316], ["Sn", 0.2651, 0.7172, 0.3173], ["Sn", 0.2337, 0.4769, 0.1666], ["O", 0.7874, 0.4278, 0.8786], ["Sn", 0.4492, 0.9398, 0.3291], ["Sn", 0.5553, 0.4684, 0.5624], ["Sn", 0.0743, 0.7713, 0.1212], ["O", 0.9295, 0.3693, 0.6975], ["O", 0.7206, 0.62, 0.015], ["O", 0.5395, 0.9897, 0.9259], ["O", 0.1767, 0.597, 0.5264], ["Sn", 0.0275, 0.2718, 0.6125], ["O", 0.4169, 0.4136, 0.6532], ["O", 0.9383, 0.8829, 0.202], ["Sn", 0.394, 0.6026, 0.9243], ["O", 0.8171, 0.9378, 0.3881], ["O", 0.3448, 0.9892, 0.7461], ["O", 0.7096, 0.8448, 0.0618], ["O", 0.3089, 0.0251, 0.9752], ["Sn", 0.7535, 0.8995, 0.2201], ["O", 0.0986, 0.4425, 0.2824], ["O", 0.366, 0.7654, 0.958], ["O", 0.9355, 0.7482, 0.4866], ["O", 0.34, 0.7426, 0.6842], ["O", 0.1024, 0.7947, 0.9472], ["O", 0.0524, 0.5918, 0.7453], ["O", 0.3575, 0.313, 0.2027], ["Ta", 0.3072, 0.2996, 0.645], ["O", 0.6837, 0.505, 0.4393], ["O", 0.4888, 0.9933, 0.4994], ["O", 0.1889, 0.6448, 0.1524], ["O", 0.2729, 0.3371, 0.4466], ["O", 0.9305, 0.2073, 0.9094], ["O", 0.7301, 0.2517, 0.0177]]}, "run_times": ["r²SCAN and HSE06 on the channel's crystal in our DFT code (4 atoms): 11 s on 16 vCPUs (Intel Xeon).", "melt, quench and vibrations of the glass with PET-MAD, 6 runs (110 atoms): 2,074 to 2,955 s each on 4 vCPUs (AMD EPYC).", "r²SCAN relaxation of the glass in our DFT code, 6 runs (110 atoms): 148 to 590 s each on 16 vCPUs (AMD EPYC, Intel Xeon).", "levels of the glass in our DFT code, once with HSE06 and twice with dielectric-dependent PBE0, 6 runs (110 atoms): 333 to 994 s each on 16 vCPUs (AMD EPYC, Intel Xeon).", "melt and quench of the insulator on the channel with PET-MAD, 10 runs (293 atoms): 1,100 to 2,008 s each on 16 vCPUs (AMD EPYC).", "r²SCAN relaxation of the stack in our DFT code, 10 runs (383 atoms): 364 to 885 s each on 16 vCPUs (AMD EPYC, Intel Xeon)."]}